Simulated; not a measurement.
{"formula": "K3ZnNi2F9", "space_group": "P-3m1", "property": "Bader charges", "method": {"name": "r²SCAN+U (U = 2.4 eV on Ni), with Bader's analysis of the density", "program": "our DFT code", "known_error": "In our tests on over 100 crystals, our DFT code's and VASP's mean charges of an element differed by 0.01 e in the median, and by about 0.3 e at most, in perchlorates, where our DFT code's match a calculation with all the electrons."}, "notes": ["A Bader charge is not an oxidation state: in a salt it's usually smaller, and in an alloy it also counts how the atoms share the space.", "Our own script averages the atoms' charges, and gives any maximum of the density on a bond between two like atoms of a non-metal or metalloid to those atoms.", "The remaining notes are on the crystal's structure and ground state.", "In our tests on five chlorides and bromides, the gap in r²SCAN with a U was up to 1.5 eV too narrow. We have tested no fluoride, whose gap may be several eV too narrow.", "r²SCAN+U can choose the wrong magnetic order, or give one to a crystal that really has none."], "caution": "The crystal's structure or ground state is in some doubt; see the notes after the results.", "values": {"mean_charges_e": {"K": 0.9, "Zn": 1.52, "Ni": 1.49, "F": -0.8}, "mean_basin_volumes_Å3": {"K": 17.3, "Zn": 8.2, "Ni": 8.5, "F": 13.1}}, "structure": {"cell": {"a": 5.691, "c": 6.97}, "sites": [["K", "1a", 0, 0, 0], ["K", "2d", "1/3", "2/3", 0.3319], ["Zn", "1b", 0, 0, 0.5], ["Ni", "2d", "1/3", "2/3", 0.8337], ["F", "3e", 0.5, 0, 0], ["F", "6i", 0.1674, 0.8326, 0.6675]], "relaxed_in": "r²SCAN+U (U = 2.4 eV on Ni)", "starting_structure": "a calculated one from the Alexandria database"}, "ground_state": {"method": "r²SCAN+U", "program": "our DFT code", "energy_above_hull_meV_per_atom": 2, "magnetic_order": "antiferromagnetic"}, "notes_on_the_results": {"notes": ["The remaining notes are on the crystal's structure and ground state.", "In rougher runs, whose k-points may differ, another magnetic order lies only 1.3 meV per Ni above the one that is given, and has a gap in r²SCAN+U that is about 0.4 eV narrower."]}, "run_times": {"this_property": ["Our DFT code, r²SCAN+U single point with Bader charges (15 atoms, 243 k-points, spin-polarised): 27 s on 16 vCPUs (Intel Xeon)."]}}